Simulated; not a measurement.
{"formula": "CaMg6Zn6", "space_group": "P6/mmm", "property": "Bader charges", "method": {"name": "r²SCAN, with Bader's analysis of the density", "program": "our DFT code", "known_error": "In our tests on over 100 crystals, our DFT code's and VASP's mean charges of an element differed by 0.01 e in the median, and by about 0.3 e at most, in perchlorates, where our DFT code's match a calculation with all the electrons."}, "notes": ["Sites are numbered by element in the order of the structure's list, and are given only where an element's atoms differ by 0.05 e or more.", "A Bader charge is not an oxidation state: in a salt it's usually smaller, and in an alloy it also counts how the atoms share the space.", "Our own script averages the atoms' charges, and gives any maximum of the density on a bond between two like atoms of a non-metal or metalloid to those atoms.", "Electrons between the atoms, as in an electride, count as an atom's unless the density has a maximum there."], "structure": {"cell": {"a": 5.39, "c": 9.609}, "sites": [["Ca", "1a", 0, 0, 0], ["Mg", "2c", "1/3", "2/3", 0], ["Mg", "2d", "1/3", "2/3", 0.5], ["Mg", "2e", 0, 0, 0.3471], ["Zn", "6i", 0.5, 0, 0.24]], "relaxed_in": "r²SCAN", "starting_structure": "a calculated one from the Alexandria database"}, "values": {"mean_charges_e": {"Ca": 1.22, "Mg": 1.33, "Zn": -1.5}, "charges_of_unlike_sites_e": {"Mg1": 1.37, "Mg2": 1.35, "Mg3": 1.27}, "mean_basin_volumes_Å3": {"Ca": 15.2, "Mg": 8.7, "Zn": 28.6}, "electrons_outside_the_atoms_per_formula_unit": 0.24}, "ground_state": {"method": "r²SCAN", "program": "our DFT code", "energy_above_hull_meV_per_atom": 24, "magnetic_order": "none"}, "notes_on_the_results": {"notes": ["The density has maxima away from the nuclei, whose 0.24 electrons per formula unit belong to no atom.", "The remaining notes are on the crystal's structure and ground state.", "Another structure of this formula, one from Alexandria in space group Immm, lies 14 meV per atom below the crystal."]}, "run_times": {"this_property": ["Our DFT code, r²SCAN single point with Bader charges (13 atoms, 486 k-points): 17 s on 4 vCPUs (AMD EPYC)."]}}